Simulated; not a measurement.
{"formula": "MnAs4S7", "space_group": "C2/m", "property": "electric field gradients and quadrupole couplings", "method": {"name": "r²SCAN+rVV10", "program": "dft", "known_error": "In our tests on 74 crystals, none a known magnet or with a U, 83 quadrupole couplings lay typically 10% from the measured ones, but small ones can be far off, and in four salts with nearly degenerate d orbitals Fe's Mössbauer splittings were mostly 1.6 to 3 times too large."}, "notes": ["The gradients are for atoms at rest. Vzz is the tensor's principal value of largest size. A coupling is the size of eQVzz/h, for the isotope's tabulated quadrupole moment Q (Stone, IAEA, INDC(NDS)-0833, 2021). A site's number counts its element's sites in the structure's order.", "The gradients are those of the magnetic state, whose order, uneven filling of the orbitals or slight distortion can give a site a gradient or an asymmetry that the structure's symmetry forbids. Where it makes a site's atoms differ, the largest is given. An NQR line leaves out the hyperfine field of that order, which would split it.", "The remaining notes are on the crystal's structure and ground state.", "Without a U, the gap in r²SCAN+rVV10 of a compound with moments on an open d shell can be several times too narrow.", "r²SCAN+rVV10 can choose the wrong magnetic order, or give one to a crystal that really has none."], "structure": {"cell": {"a": 12.317, "b": 3.622, "c": 11.679, "beta": 106.3}, "sites": [["Mn", "2a", 0, 0, 0], ["As", "4i", 0.1268, 0, 0.4483], ["As", "4i", 0.337, 0, 0.1481], ["S", "2d", 0, 0.5, 0.5], ["S", "4i", 0.0285, 0, 0.7968], ["S", "4i", 0.2638, 0, 0.6305], ["S", "4i", 0.348, 0, 0.9562]], "relaxed_in": "r²SCAN+rVV10", "starting_structure": "a guess, made by putting other elements into another crystal's structure, and relaxing or resizing it with learned potentials"}, "values": {"sites": {"Mn": {"Vzz_1e21_V_per_m2": -1.87, "asymmetry": 0.29, "isotope": "55Mn", "quadrupole_coupling_size_MHz": 15.0, "highest_NQR_line_MHz": 4.41}, "As1": {"Vzz_1e21_V_per_m2": -5.41, "asymmetry": 0.25, "Vzz_axis": "towards a neighbouring S", "isotope": "75As", "quadrupole_coupling_size_MHz": 40.7, "highest_NQR_line_MHz": 20.6}, "As2": {"Vzz_1e21_V_per_m2": -14.5, "asymmetry": 0.02, "Vzz_axis": "at 31° to its shortest bond (to S)", "isotope": "75As", "quadrupole_coupling_size_MHz": 109, "highest_NQR_line_MHz": 54.7}, "S1": {"Vzz_1e21_V_per_m2": -17.9, "asymmetry": 0.09, "isotope": "33S", "quadrupole_coupling_size_MHz": 30.0, "highest_NQR_line_MHz": 15.0}, "S2": {"Vzz_1e21_V_per_m2": -13.1, "asymmetry": 0.48, "isotope": "33S", "quadrupole_coupling_size_MHz": 22.0, "highest_NQR_line_MHz": 11.4}, "S3": {"Vzz_1e21_V_per_m2": 5.87, "asymmetry": 0.1, "isotope": "33S", "quadrupole_coupling_size_MHz": 9.85, "highest_NQR_line_MHz": 4.93}, "S4": {"Vzz_1e21_V_per_m2": 13.1, "asymmetry": 0.32, "isotope": "33S", "quadrupole_coupling_size_MHz": 22.0, "highest_NQR_line_MHz": 11.2}}}, "ground_state": {"method": "r²SCAN+rVV10", "program": "dft", "energy_above_hull_meV_per_atom": 66, "magnetic_order": "antiferromagnetic"}, "notes_on_the_results": {"notes": ["By Löwdin's projections, As1's p orbital along the axis of Vzz holds 0.87 electrons, and the two across it 0.86 each on average; As2's p orbital along the axis of Vzz holds 0.98 electrons, and the two across it 0.81 each on average. These counts move charge from anions to cations, so they compare only between sites with like neighbours, and to about 0.03 electron. In our tests an imbalance of under 0.2 electron followed the gradient poorly."]}, "run_times": {"this_property": ["r²SCAN+rVV10 single point with electric field gradients (24 atoms, 96 k-points, spin-polarised): 48 s on 16 vCPUs (AMD EPYC).", "r²SCAN+rVV10 single point (24 atoms, 96 k-points, spin-polarised): 63 s on 16 vCPUs (AMD EPYC).", "Together these used 30 vCPU-minutes."]}}